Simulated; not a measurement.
{"property": "binding energies and charge levels of a defect pair", "host": "silicon", "formula": "Si", "space_group": "Fd-3m", "defect": "an interstitial C next to an interstitial F", "symbol": "C_i–F_i", "method": "The defects' values and the gaps are calculated by DFT, and not measured. The main ones are the hybrid HSE06's, with r²SCAN's beside them where those were obtained. The program is the DFT code, a plane-wave PAW code, at 420 eV, with one mean-value k-point in each supercell. In every functional the cell is held at r²SCAN's lattice, and the host's sites and the distances between them are r²SCAN's. At each charge r²SCAN relaxed many starts in the small cell (sites, bonds made or broken, spins and random moves), and the best of those in the main cell. HSE06 then relaxed the best few at the charges that might be stable, with further starts where a carrier might settle on one atom. In the main cell the lowest states' energies add r²SCAN's change from that k-point to a 2×2×2 mesh. Charged cells have Kumagai and Oba's correction (Phys. Rev. B 89, 195205), by our own code, with the static permittivity. Band edges are the perfect crystal's in the same functional, a hybrid's from a coarse mesh plus r²SCAN's change to a fine one, and they aren't shifted to the measured gap. As a check of the size, r²SCAN's lowest structures were relaxed again in the large cell. There is no spin–orbit coupling, dispersion term or vibrational energy. Each run's spin is collinear and fixed. Open shells with no net spin were tried only on dangling bonds in a covalent crystal, or where some moments had turned over by themselves. Holes on separate anions were mostly tried only with parallel spins, so their net spin is undecided.", "known_error": "Against 60 measured levels of pairs, most of them in Si and none a deep one in an oxide, this method's HSE06 missed by 0.09 eV on average and by at most 0.42, so close levels or spins may be in the wrong order, and 14 of the 60 came out metastable or at or beyond a band's edge. Against 18 measured binding energies HSE06 missed by 0.21 eV on average and by at most 0.74, nearly always binding too strongly. Other functionals' values weren't checked against measurements. Levels in wide-gap oxides and nitrides are probably less sure, since they move with the share of exact exchange. The large cell moved about 95% of r²SCAN's levels and bindings by 0.09 eV or less, though it tends to move a layered host's further. Searching 61 defects again, with three times the random moves, found a lower state in HSE06 for 5 of them, by 0.2 to 0.5 eV, and at 7 of 183 stable charges.", "definitions": "The two parts are nearest neighbours of their kinds of site, and an interstitial lies beside its partner or on an atom beside it. A binding energy is the separate parts' energy less the pair's, so it's positive where they attract. At a fixed charge the parts share it in the cheapest way that their counted states allow, which may leave a hole (h⁺) or an electron (e⁻) to the crystal. At a given Fermi level each has its own stable charge, and electrons come and go at that level. A neutral defect is the lowest of its neutral state and its charged ones with their carriers given to the crystal, at the band's edge or self-trapped. Each charge has the lowest sites, shape and spin that were found for it, so a level may join states on unlike sites. Levels are thermodynamic. Stable charges, structures and unlabelled values are HSE06's. A level at or just beyond an edge is of a localised state, and may lie inside the real gap, above all where HSE06's is too narrow. Another functional's values are for the same charges, from its own valence band, and may lie outside its own gap. They're left out where no such state was obtained in it, or its lowest isn't counted. A state isn't counted if a carrier has over 30% of its weight spread on the far half of the atoms, so shallow, hydrogen-like levels are missing, and such a donor or acceptor shows as charged across the gap. Nor is one in which the host breaks down at an extreme charge, by joining its anions with more holes than the parts bring or by further atoms leaving their sites, though most that have a milder charge's shape do count, as do most pairs with v_O at +2. Such states weren't searched in full. A state's energy is its cell's less the perfect cell's, with its electrons exchanged at the valence band's top and no reservoir for its atoms. Its nearest atoms are in Å from its middle. An atom's moment is the spin in its share of the cell, which can be a neighbour's dangling bond's. A small v is a vacancy.", "notes_with_values_in_HSE06_unless_they_name_another_method": [], "band_gap_eV": {"HSE06": 1.14, "r2SCAN": 0.77}, "binding_energies": {"at_fixed_charge": [{"reaction": "C_i(-1) + F_i(+1) → C_i–F_i(0)", "binding_eV": {"HSE06": 2.08, "r2SCAN": 2.04, "r2SCAN_in_the_large_cell": 2.0}}, {"reaction": "C_i(0) + F_i(-1) → C_i–F_i(-1)", "binding_eV": {"HSE06": 1.93, "r2SCAN": 1.93, "r2SCAN_in_the_large_cell": 1.93}}], "by_fermi_level_in_HSE06": [{"fermi_level": "the valence band's top", "reaction": "C_i(+1) + F_i(+1) + 2 e⁻ → C_i–F_i(0)", "binding_eV": {"HSE06": 0.73}}, {"fermi_level": "mid-gap", "reaction": "C_i(0) + F_i(+1) + e⁻ → C_i–F_i(0)", "binding_eV": {"HSE06": 1.63}}, {"fermi_level": "the conduction band's bottom", "reaction": "C_i(-1) + F_i(-1) → C_i–F_i(-1) + e⁻", "binding_eV": {"HSE06": 1.8}}], "between_neutral_defects_in_HSE06": {"binding_eV": {"HSE06": 2.21}, "with_their_carriers_in_the_crystal": ["F_i(+1)"]}}, "stable_charges_in_HSE06": [0, -1], "charge_transition_levels": [{"transition": "(0/-1)", "above_valence_band_eV": {"HSE06": 0.74, "r2SCAN": 0.51, "r2SCAN_in_the_large_cell": 0.49}, "below_conduction_band_in_HSE06_eV": 0.4}], "levels_at_or_just_beyond_an_edge_in_HSE06": [{"transition": "(+2/0)", "above_valence_band_eV": {"HSE06": -0.06, "r2SCAN": -0.28, "r2SCAN_in_the_large_cell": -0.27}, "below_conduction_band_in_HSE06_eV": 1.2}], "parts_alone": {"C_i": {"stable_charges_in_HSE06": [1, 0, -1], "charge_transition_levels": [{"transition": "(+1/0)", "above_valence_band_eV": {"HSE06": 0.33, "r2SCAN": 0.13, "r2SCAN_in_the_large_cell": 0.12}, "below_conduction_band_in_HSE06_eV": 0.82}, {"transition": "(0/-1)", "above_valence_band_eV": {"HSE06": 1.01, "r2SCAN": 0.7, "r2SCAN_in_the_large_cell": 0.69}, "below_conduction_band_in_HSE06_eV": 0.13}]}, "F_i": {"stable_charges_in_HSE06": [1, -1], "charge_transition_levels": [{"transition": "(+1/-1)", "above_valence_band_eV": {"HSE06": 0.8, "r2SCAN": 0.55, "r2SCAN_in_the_large_cell": 0.56}, "below_conduction_band_in_HSE06_eV": 0.34}]}}, "states": [{"method": "HSE06, with r²SCAN's change to the finer mesh in its energy", "charge": 3, "stable_for_fermi_levels_eV": null, "net_spin_μB": 0, "structure": "One C lies between the sites, with 3 Si at 1.76 to 1.82 Å. One F lies between the sites, with 2 Si at 1.80 Å. Those two atoms are 2.71 Å apart. Of the host's other atoms, these have drawn apart: Si–Si from 2.36 to 3.48 Å.", "energy_eV": {"HSE06": -1054.999}, "of_which_Kumagai_Oba_correction_eV": 0.92}, {"method": "HSE06, with r²SCAN's change to the finer mesh in its energy", "charge": 2, "stable_for_fermi_levels_eV": null, "net_spin_μB": 1, "structure": "One C lies between the sites, with 3 Si at 1.76 to 1.85 Å. One F lies between the sites, with 2 Si at 1.80 to 1.81 Å. Those two atoms are 2.71 Å apart. Of the host's other atoms, these have drawn apart: Si–Si from 2.36 to 3.48 Å. Its largest moments, in μB, are 0.52 on C.", "energy_eV": {"HSE06": -1055.66}, "of_which_Kumagai_Oba_correction_eV": 0.491}, {"method": "HSE06, with r²SCAN's change to the finer mesh in its energy", "charge": 1, "stable_for_fermi_levels_eV": null, "net_spin_μB": 0, "structure": "One C lies between the sites, with 3 Si at 1.73 to 1.81 Å. One F lies between the sites, with 2 Si at 1.78 to 1.83 Å. Those two atoms are 2.72 Å apart. Of the host's other atoms, these have drawn apart: Si–Si from 2.36 to 3.48 Å.", "energy_eV": {"HSE06": -1055.696}, "of_which_Kumagai_Oba_correction_eV": 0.144}, {"method": "HSE06, with r²SCAN's change to the finer mesh in its energy", "charge": 0, "stable_for_fermi_levels_eV": [0.0, 0.74], "net_spin_μB": 1, "structure": "One C lies between the sites, with 3 Si at 1.79 to 1.87 Å. One F lies between the sites, with 1 Si at 1.65 Å. Those two atoms are 2.70 Å apart. Its largest moments, in μB, are 0.58 on C.", "energy_eV": {"HSE06": -1055.773}, "of_which_Kumagai_Oba_correction_eV": 0, "nearest_atoms": ["C 0.59 -0.59 -1.06", "F -0.59 0.59 1.06", "Si 0.55 -0.55 0.73", "Si 1.84 -1.84 -1.63", "Si -0.65 0.65 -1.69", "Si -2.02 2.02 -0.15", "Si -2.16 -0.66 2.76", "Si 0.66 2.16 2.77", "Si -0.72 3.43 1.29", "Si -3.43 0.72 1.29", "Si -0.81 -2.21 1.58", "Si 2.21 0.81 1.59", "Si -0.73 0.73 4.07", "Si 0.67 2.14 -2.89", "Si -2.15 -0.67 -2.89"], "next_state_found": {"method": "HSE06", "higher_by_eV": {"HSE06": 0.72}, "net_spin_μB": 1, "structure": "One C lies between the sites, with 3 Si at 1.74 to 1.79 Å. One F lies between the sites, with 2 Si at 1.77 to 1.81 Å. Those two atoms are 2.76 Å apart. Of the host's other atoms, these have drawn apart: Si–Si from 2.36 to 3.46 Å. Its largest moments, in μB, are 0.42 on Si."}}, {"method": "HSE06, with r²SCAN's change to the finer mesh in its energy", "charge": -1, "stable_for_fermi_levels_eV": [0.74, 1.14], "net_spin_μB": 0, "structure": "One C lies between the sites, with 3 Si at 1.75 to 1.82 Å. One F lies between the sites, with 1 Si at 1.66 Å. Those two atoms are 2.71 Å apart.", "energy_eV": {"HSE06": -1055.032}, "of_which_Kumagai_Oba_correction_eV": 0.059, "nearest_atoms": ["C -0.58 0.59 -1.07", "F 0.58 -0.59 1.07", "Si -0.56 0.55 0.68", "Si -1.80 1.81 -1.61", "Si 0.63 -0.62 -1.68", "Si 2.00 -2.00 -0.16", "Si -0.66 -2.15 2.78", "Si 2.15 0.66 2.78", "Si -2.20 -0.79 1.61", "Si 0.78 2.19 1.61", "Si 0.72 -3.42 1.30", "Si 3.42 -0.72 1.30", "Si 0.73 -0.73 4.09", "Si -0.64 -2.15 -2.87", "Si 2.15 0.65 -2.87"]}], "search": {"charges_tried": [-3, -2, -1, 0, 1, 2, 3, 4, 5], "r2SCAN_relaxations_in_the_small_cell": 594, "r2SCAN_relaxations_in_the_main_cell": 40, "HSE06_relaxations": 14}, "host_crystal": {"lattice": "relaxed in r²SCAN", "primitive_cell_Å": ["0.0000 2.7221 -2.7221", "-2.7221 -2.7221 0.0000", "0.0000 2.7221 2.7221"], "atoms_Å": ["Si -2.0415 0.6805 -2.0416", "Si -0.6805 2.0416 2.0416"], "static_permittivity_in_r2SCAN_xx_yy_zz": [11.7, 11.7, 11.7], "supercells": {"small": {"atoms": 64, "nearest_image_Å": 10.9}, "main": {"atoms": 216, "nearest_image_Å": 16.3, "matrix": [[-3, -6, -3], [-3, 0, 3], [-3, 0, -3]], "k_point": [0.23, -0.23, -0.25]}, "large": {"atoms": 512, "nearest_image_Å": 21.8}}}, "run_times": ["search of many r²SCAN relaxations, four at a time, in the small cell, 14 runs (65 to 66 atoms): 577 to 1,470 s each on 16 vCPUs (AMD EPYC).", "r²SCAN relaxation, in the main cell, 41 runs: 70 to 516 s each on 8 vCPUs (AMD EPYC, Intel Xeon).", "HSE06 band edges, in the primitive cell (2 atoms): 7 s on 32 vCPUs (AMD EPYC).", "r²SCAN band edges, in the primitive cell, 2 runs (2 atoms): 6 to 14 s each on 32 vCPUs (AMD EPYC).", "HSE06 relaxation, in the main cell, 15 runs: 7 to 44 s each on one H100.", "r²SCAN single point, in the main cell on 2×2×2 k-points, 20 runs: 87 to 508 s each on 16 vCPUs (AMD EPYC, Intel Xeon).", "r²SCAN single point, in the main cell, 7 runs: 74 to 243 s each on 8 vCPUs (AMD EPYC).", "r²SCAN relaxation, in the large cell: 113 s on 32 vCPUs (AMD EPYC).", "r²SCAN relaxation, in the large cell, 4 runs: 10 to 20 s each on one H100."]}